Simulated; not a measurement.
{"formula": "Ca2Fe2O5", "space_group": "Fmmm", "property": "band gap", "method": {"name": "HSE06, without phonons or spin–orbit coupling", "program": "dft", "known_error": "In our tests on 44 magnetic insulators of 3d metals, HSE06 missed the measured gap, mostly an edge of absorption, by 0.7 eV on average, and was usually too wide."}, "notes": ["Whether the gap is direct is judged in the zone of the magnetic cell, which is twice as large as the crystal's primitive cell and folds its bands.", "Excitations within a partly filled d shell can absorb light far below this gap.", "The remaining notes are on the crystal's structure and ground state.", "r²SCAN+U can choose the wrong magnetic order, or give one to a crystal that really has none."], "values": {"band_gap_eV": 2.99, "gap_type": "indirect", "least_direct_gap_eV": 3.19, "sizes_of_the_largest_moments_within_atomic_spheres_μB": {"Fe": 3.93, "O": 0.12}}, "measured": ["Measured on Ca2Fe2O5 (Pnma): ordered moment 4.5 μB (for Fe, 4.2 K)."], "structure": {"cell": {"a": 7.761, "b": 7.92, "c": 14.671}, "sites": [["Ca", "16m", 0, 0.2218, 0.1441], ["Fe", "8d", 0.25, 0, 0.25], ["Fe", "8g", 0.3177, 0, 0], ["O", "8f", 0.25, 0.25, 0.25], ["O", "8h", 0, 0.3305, 0], ["O", "8i", 0, 0, 0.2704], ["O", "16n", 0.2011, 0, 0.1093]], "relaxed_in": "r²SCAN+U (U = 2.5 eV on Fe)", "starting_structure": "a calculated one from the Alexandria database"}, "ground_state": {"method": "r²SCAN+U", "program": "dft", "energy_above_hull_meV_per_atom": 18, "band_gap_eV": 1.99, "magnetic_order": "antiferromagnetic"}, "notes_on_the_results": {"notes": ["The remaining notes are on the crystal's structure and ground state.", "The crystal lies 18 meV per atom above another structure of this formula, a measured one (COD 7229416) in space group Pnma."]}, "run_times": {"this_property": ["HSE06 single point with band energies (36 atoms, 16 k-points, bands at 3 k-points, spin-polarised): 61 s on 16 vCPUs (AMD EPYC)."]}}